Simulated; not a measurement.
{"title": "Selective deposition: Mo(CO)₆ [hexacarbonylmolybdenum] on a layer of the inhibitor HCOOH [formic acid] on bare Mo(110)", "layer": {"each_molecule_binds_by": "HCOOH → CHO₂* + ½ H₂", "molecules_in_the_full_cell": 11, "molecules_per_nm2": 7.2, "note": "The layer is taken as given here, whether or not it would form and last at a process's temperature."}, "notation": "A star marks what is bound to the surface, and an inhibitor's group is written as its formula in square brackets.", "series": [{"series": "Selective deposition: Mo(CO)₆ [hexacarbonylmolybdenum] on a layer of HCOOH [formic acid] on each surface", "what_changes": "the surface"}, {"series": "Selective deposition: each precursor on a layer of HCOOH [formic acid] on bare Mo(110)", "what_changes": "the precursor"}, {"series": "Selective deposition: Mo(CO)₆ [hexacarbonylmolybdenum] on a layer of each inhibitor on bare Mo(110)", "what_changes": "the inhibitor"}], "method": {"slab": "The slab was cut from the bulk crystal, with 4 atomic layers. The lowest 2 are held at the bulk's places. Its pattern was then repeated in a wider cell. Learned potentials proposed the layer's packing. For this record DFT relaxed all but the 44 held atoms of the slab's 132 (Mo₈₈C₁₁H₁₁O₂₂), in a periodic cell of 12.96 by 13.34 Å at 117° (1.54 nm²) that is 30 Å high. Those atoms and that height are the full layer's.", "dft": "Plane-wave PAW DFT, with a cutoff of 540 eV (around which the plane waves fade out), a 2×2 mesh of k-points shifted from Γ by 0.5 and 0.5 of a step, Gaussian smearing of 0.2 eV and a dipole correction. Each gas is one molecule in a box, at the same cutoff. Structures were converged on r²SCAN+rVV10's own forces, to 0.05 eV/Å, or at worst 0.1, unless a doubt says otherwise, by our optimiser, in which a learned potential only chooses the next point. Each energy is then a single point with a search for lower electronic states, magnetic ones included. The values in optB88-vdW and rev-vdW-DF2 are such single points on r²SCAN+rVV10's structures, and not those methods' own minima or saddles.", "search": "The structures were proposed by the potential PET-MAD (PET-MAD-S 1.6, learned from r²SCAN without spin), with D3(BJ) added. For binding, the whole precursor was dropped on the layer from up to 32 starts, and the lowest were briefly annealed with the layer. A reaction's own start counts as bound too, unless the potential's way in to it has a hump that would hinder it. A lower start behind such a hump is noted, or listed as a reaction if it binds by over 1.8 eV. Each search's energies count from the lowest, in DFT, of a few forms of the layer alone, among them any lower one that it had itself made. These reactions were searched, unless a note says otherwise: the sort that is fastest on the clean face and up to two others, at the roomiest places that the layer leaves, and the likeliest of a few sorts of attack on the inhibitor. For each, the precursor was lowered into the layer from up to 32 starts, held with its bonds half made, and annealed. The lowest structures were climbed to saddles, or scanned along those bonds. Where the top was low, the precursor was also drawn back out by stages, to look for a higher point on its way in. DFT then converged the best path's top and its products, but didn't follow the path between them. A saddle has a negative curvature in DFT along the reacting bonds, and may have soft unstable motions besides. Where none was reached, the top is a structure that springs held, without the springs' energy, which can lie above or below the true saddle. Where the way in has a top too, the values are for the one whose free energy at 500 K is estimated to be higher, and each rate takes whichever is higher by its own method and temperature. A second learned potential also annealed some of the best structures, and its structure is used where DFT found that clearly lower. A lower pose or path, or another reaction altogether, may exist.", "warnings": "The optimiser's points go through the program's interface for dynamics, which can warn of a trajectory's energy whenever the search jumps to an unrelated structure. A real change of electronic state at a given structure shows against its single point, and is then listed as a doubt.", "states": "All of these are r²SCAN+rVV10's, unless a key names another method. An atom's number is its place in the cell, and a bonded neighbour is any atom within about 1.3 times the sum of the covalent radii, which at a saddle can be a mere contact. Energies count from the surface before the step, with any arriving gas far away. The dipole is the whole cell's, and is positive where its positive end is on top. The room above a site is the mean distance to the inhibitors' nearest heavy atom from points 1.5, 3 and 4.5 Å above it, each counted up to 6 Å. Positions are those of the precursor and the atoms that hold it, with the vacuum along +z.", "rates": "Rates are by transition-state theory, from each named method's energies on r²SCAN+rVV10's structures, with a value for each temperature. The spread is the range of the methods' logarithms. rev-vdW-DF2 and optB88-vdW are close kin, so their agreement shows little. Gases are ideal, with their translation, rigid rotation, symmetry number and spin. Estimated vibrations come from a rule of ours, which turns a gas's rigid motions into soft vibrations and is fitted to calculated ones, so their prefactors are only typical ones. On 919 calculated states, most of them outside that fit, it misses the free energy's thermal part by 12% on average (about 13-fold in a rate at 280 °C), and by far more with bulky ligands, so it's shifted to match a like calculated state where there is one. For a bulky precursor that is bonded or reacting on an insulator's layer, that shift instead comes from fits of ours to how tightly its structure is held, made on about 4,000 calculated states. With each face left out in turn, they miss those states' thermal part by 5% on average (about threefold in a rate at 250 °C). They're less sure in the most crowded states, and at a top that is no saddle. On a conductor's layer the same fits are used, and are less sure, since they were made on insulators. They're corrected there by half of their mean miss on the clean face, for that precursor or else for others. Every site is taken to cover 0.2 nm², to match the calculated one, to ignore its neighbours and to trap each molecule that strikes it while it's empty. Desorption follows from that by detailed balance. “At once” marks a constant over kT/h, about 10¹³ s⁻¹, where this theory fails and no spread is given. A reaction's rate is how fast an unreacted site is converted for good, if that were its only reaction. A product can fall back until its by-product leaves, or until a further step uses it up, which is assumed to take a second. Only the time that a site spends unreacted is counted, so a rate can exceed that step's. The rate includes the wait for a molecule, so it can't exceed the collisions, and methods that all reach that limit may still differ on the barrier. Tunnelling, other conformers and a weakly bound molecule's free gliding are left out, so the spread isn't the whole error. These are single steps on an ideal face, and not rates of growth."}, "known_errors": ["This method's transition states missed our check against measurements: r²SCAN+rVV10 put 18 of 19, mostly of small molecules on silicon and metals, lower against the gas than experiments do, and was off by 0.38 eV on average (76% of their mean size, or 3.7 decades in a rate at 250 °C), and rev-vdW-DF2 by 0.30 eV (59%). A second check judged r²SCAN+rVV10's mean errors by pass marks that we fixed beforehand. Its measurements are mostly of small molecules, and its desorptions mostly of weakly bound ones, near 200 K. The 55 free-energy barriers to desorption from metals were 22% off, mostly too high, which passes, but is no better than guessing one value for all (rev-vdW-DF2 was 30% off, mostly too low, and misses). Without Au and Ag r²SCAN+rVV10's error is 32%, which would miss. The 31 on bare oxides and graphite were 18% off, which passes (rev-vdW-DF2 was 29% off, and misses). The 20 prefactors of desorption were 1.5 decades off, mostly too high, which only just passes, but is no better than guessing one value for all. The 16 free-energy barriers to a first reaction on metals were 26% off, mostly too low, which misses (rev-vdW-DF2 was 26% off, mostly too low, and misses). The 14 free-energy barriers to a layer's decomposition on metals were 51% off, mostly too high, which misses, and is no better than guessing one value for all (rev-vdW-DF2 was 50% off, and misses). The worst was four times too high, in a perfect layer that left its fragments no free site, and 3 more layers gave no value. The 10 chances that a precursor reacts at a collision were 4.2 decades off, too high in 8, which misses, and is no better than guessing one value for all (rev-vdW-DF2 was 4.0 decades off, too high in 8, and misses). About half of those references are our estimates from the dose that saturates a face, whereas the calculation is for its best site. The 12 chances that H₂ or CH₄ reacts at a collision with a metal were 1.6 decades off, too high in 12, which passes (rev-vdW-DF2 was 1.0 decades off, too high in 10, and passes). The 43 full layers' densities were 27% off, which misses. On metals the outcome was right for 42 of 43 molecules that react on heating, and 18 of 27 that leave whole, which misses. Another 5 of its slowest cases hadn't ended. No rate was checked for a precursor of Mo, Ru or Hf, on a native oxide, or for any precursor on a layer.", "The layer is one packing in a small periodic cell, on an ideal slab, and a missing molecule repeats in every cell. A real layer has a range of gaps, and boundaries and dirt, and can spread aside to make room. A co-reactant can also change it, as by hydrolysing a silane's remaining ligands. So these numbers don't say whether a real film grows. No barrier in a layer has been checked against a measurement.", "Forty cases on layers were searched again, from another seed and with twice the effort. In r²SCAN+rVV10, 76 bound states moved by 0.06 eV on average (5% of the binding), and three were lower by 0.2 to 0.9 eV. 126 reactions' tops moved by 0.15 eV (13% of their mean distance from the gas's level): 12 were lower by 0.2 to 1.3 eV, and 14 higher by 0.2 to 1.0. So the fastest rate at 250 °C moved over a hundredfold on 17 of 75 faces. Both searches share their potentials and their rules for sites, and can miss the same path.", "Outside the rates, energies are electronic ones, extrapolated to no smearing, with no zero-point, thermal or entropy terms and no spin–orbit coupling. They hold for this slab and coverage, and the slab's size wasn't varied for this case.", "These are calculated steps on ideal slabs, and no forecast of whether or where a film grows, even where the methods agree. A rule that we built on such steps called 22 of 50 published cases of selective deposition rightly (44%), where always saying “no selectivity” gets 25."], "on_the_full_layer": {"the_layer_alone": {"room_above_the_roomiest_site_Å": 1.3, "work_function_eV": 3.22, "dipole_e_Å": 1.36}, "binding": {"value": {"quantity": "adsorption energy of the whole precursor, which is negative where it binds", "eV": {"r²SCAN+rVV10": -0.39, "optB88-vdW": -0.48, "rev-vdW-DF2": -0.3}, "agreement": "The slab's 3 methods with dispersion agree on the sign, and span 0.18 eV, or 46% of r²SCAN+rVV10's value."}, "held_by": "no bond or hydrogen bond, going by distances", "shortest_distances_Å": {"its C to an inhibitor's H": 2.56}, "height_of_its_Mo_above_the_undisturbed_layer's_highest_heavy_atom_Å": 4.2, "bader_charge_of_the_bound_molecule_e": -0.02}, "reactions": [{"sort": "scission of its Mo–CO bond", "equation": "Mo(CO)₆ → Mo(CO)₅* + CO*"}, {"sort": "an attack at a lone pair of the inhibitor's O", "equation": "[CHO₂]* + Mo(CO)₆ → [CHO₂]Mo(CO)₅* + CO", "outcome": "DFT converged a saddle, which in the learned potential leads from the whole precursor to the products. On the way in between the inhibitors, the potential found no hump that lay above both its own top of the reaction and a level 1.1 eV under the gas.", "doubts": ["Its by-product was started where a simple model of dispersion holds it well, so it may bind more strongly elsewhere on the surface."], "values": [{"quantity": "energy of the saddle, from the layer and the gas apart", "eV": {"r²SCAN+rVV10": 1.34, "optB88-vdW": 1.15, "rev-vdW-DF2": 1.39}, "agreement": "The slab's 3 methods with dispersion agree on the sign, and span 0.24 eV, or 18% of r²SCAN+rVV10's value."}, {"quantity": "barrier, from the bound precursor to the saddle", "eV": {"r²SCAN+rVV10": 1.73, "optB88-vdW": 1.63, "rev-vdW-DF2": 1.69}, "agreement": "The slab's 3 methods with dispersion span 0.10 eV, or 6% of r²SCAN+rVV10's value."}, {"quantity": "reaction energy with all the products on the surface, from the layer and the gas apart", "eV": {"r²SCAN+rVV10": 0.65, "optB88-vdW": 0.42, "rev-vdW-DF2": 0.71}, "agreement": "The slab's 3 methods with dispersion agree on the sign, and span 0.29 eV, or 45% of r²SCAN+rVV10's value."}, {"quantity": "reaction energy with its last product in the gas, from the layer and the gas apart", "eV": {"r²SCAN+rVV10": 0.86, "optB88-vdW": 0.68, "rev-vdW-DF2": 0.89}, "agreement": "The slab's 3 methods with dispersion agree on the sign, and span 0.21 eV, or 24% of r²SCAN+rVV10's value."}], "states": [{"state": "the reaction's top", "energy_eV": 1.34, "lengths_Å": {"Mo133–O99": 2.62, "Mo133–C134": 2.7}, "height_of_its_Mo_above_the_undisturbed_layer's_highest_heavy_atom_Å": 3.6, "bonded_neighbours_Å": {"O99": "C98 1.22", "Mo133": "C144 1.94, C140 2.05, C142 2.05, C136 2.05, C138 2.05, C134 2.70", "C134": "O135 1.14, Mo133 2.70"}, "bader_charges_e": {"O99": -1.23, "Mo133": 1.48, "C134": 1.13}, "work_function_eV": 4.52, "dipole_e_Å": 0.26}, {"state": "the products on the surface", "energy_eV": 0.65, "lengths_Å": {"Mo133–O99": 2.24, "Mo133–C134": 7.22}, "height_of_its_Mo_above_the_undisturbed_layer's_highest_heavy_atom_Å": 3.1, "bonded_neighbours_Å": {"O99": "C98 1.23, Mo133 2.24", "Mo133": "C144 1.97, C140 2.04, C136 2.04, C142 2.05, C138 2.05, O99 2.24", "C134": "O135 1.13"}, "bader_charges_e": {"O99": -1.25, "Mo133": 1.5, "C134": 1.21}, "work_function_eV": 4.67, "dipole_e_Å": 0.14}, {"state": "the surface without what leaves", "energy_eV": 0.86, "lengths_Å": {"Mo133–O99": 2.24}, "height_of_its_Mo_above_the_undisturbed_layer's_highest_heavy_atom_Å": 3.1, "bonded_neighbours_Å": {"O99": "C98 1.23, Mo133 2.24", "Mo133": "C144 1.97, C140 2.04, C136 2.04, C142 2.05, C138 2.05, O99 2.24"}, "bader_charges_e": {"O99": -1.25, "Mo133": 1.5}, "work_function_eV": 4.65, "dipole_e_Å": 0.15}], "positions_Å": {"the reaction's top": "C98 -1.44 9.09 15.53; O99 -1.52 8.14 16.29; Mo133 -1.36 8.43 18.89; C134 -1.55 5.93 17.91; O135 -1.67 4.87 18.30; C136 -2.59 9.94 18.26; O137 -3.27 10.84 18.03; C138 0.30 9.44 18.19; O139 1.22 10.03 17.87; C140 -3.01 7.56 19.71; O141 -3.95 7.13 20.22; C142 -0.09 7.16 19.87; O143 0.62 6.55 20.53; C144 -1.23 9.44 20.54; O145 -1.16 10.04 21.53"}}], "rates": {"celsius": [150, 250, 350], "gas_pressure_Pa": 10, "log10_collisions_with_a_site_per_second": [4.2, 4.2, 4.1], "the_whole_molecule": {"vibrations": "estimated", "entropy_of_adsorption_J_per_mol_K_at_250_C_and_1_bar": -162, "desorption": {"log10_rate_constant_per_second": {"r²SCAN+rVV10": ["at once", "at once", "at once"], "rev-vdW-DF2": ["at once", "at once", "at once"], "optB88-vdW": [12.0, 12.9, "at once"]}}, "log10_share_of_sites_taken_if_it_did_not_react": {"r²SCAN+rVV10": [-8.9, -9.6, -10.0], "rev-vdW-DF2": [-9.9, -10.4, -10.8], "optB88-vdW": [-7.8, -8.7, -9.3], "spread": [2.1, 1.7, 1.5]}}, "reactions": [{"equation": "Mo(CO)₆ → Mo(CO)₅* + CO*"}, {"equation": "[CHO₂]* + Mo(CO)₆ → [CHO₂]Mo(CO)₅* + CO, where the inhibitor's group is in square brackets", "vibrations": "estimated", "over_its_transition_state_from_the_bound_molecule": {"log10_prefactor_per_second_at_250_C": 12.1, "arrhenius_activation_energy_eV_at_250_C": {"r²SCAN+rVV10": 1.63, "rev-vdW-DF2": 1.59, "optB88-vdW": 1.54}, "log10_rate_constant_per_second": {"r²SCAN+rVV10": [-7.4, -3.7, -1.1], "rev-vdW-DF2": [-6.9, -3.3, -0.8], "optB88-vdW": [-6.2, -2.7, -0.4], "spread": [1.2, 1.0, 0.7]}}, "log10_reverse_rate_constant_per_second": {"r²SCAN+rVV10": [3.9, 5.4, 6.5], "rev-vdW-DF2": [4.0, 5.5, 6.5], "optB88-vdW": [3.3, 5.0, 6.1], "spread": [0.7, 0.5, 0.4]}, "desorption_of_its_by_product": {"log10_rate_constant_per_second": {"r²SCAN+rVV10": ["at once", "at once", "at once"], "rev-vdW-DF2": ["at once", "at once", "at once"], "optB88-vdW": [12.6, 13.0, "at once"]}}, "log10_chance_that_a_colliding_molecule_reacts_before_it_leaves": {"r²SCAN+rVV10": [-20.4, -17.4, -15.3], "rev-vdW-DF2": [-21.0, -17.9, -15.7], "optB88-vdW": [-18.2, -15.6, -13.8], "spread": [2.8, 2.3, 1.9]}, "log10_rate_per_site_per_second_if_it_were_the_only_reaction": {"r²SCAN+rVV10": [-16.2, -13.2, -11.2], "rev-vdW-DF2": [-16.8, -13.7, -11.6], "optB88-vdW": [-14.0, -11.5, -9.7], "spread": [2.8, 2.2, 1.9]}}]}}, "on_the_layer_with_one_molecule_missing": {"the_layer_alone": {"room_above_the_roomiest_site_Å": 2.8, "work_function_eV": 3.24, "dipole_e_Å": 1.35}, "binding": {"value": {"quantity": "adsorption energy of the whole precursor, which is negative where it binds", "eV": {"r²SCAN+rVV10": -0.92, "optB88-vdW": -0.91, "rev-vdW-DF2": -0.67}, "agreement": "The slab's 3 methods with dispersion agree on the sign, and span 0.25 eV, or 27% of r²SCAN+rVV10's value."}, "held_by": "bonding of its O to the face's Mo", "shortest_distances_Å": {"its O to the face's Mo": 2.21}, "height_of_its_Mo_above_the_undisturbed_layer's_highest_heavy_atom_Å": 2.7, "bader_charge_of_the_bound_molecule_e": -0.18}, "reactions": [{"sort": "scission of its Mo–CO bond", "equation": "Mo(CO)₆ → Mo(CO)₅* + CO*"}, {"sort": "an attack at a lone pair of the inhibitor's O", "equation": "[CHO₂]* + Mo(CO)₆ → [CHO₂]Mo(CO)₅* + CO", "outcome": "DFT converged a saddle, which in the learned potential leads from the whole precursor to the products. On the way in between the inhibitors, the potential found no hump that lay above both its own top of the reaction and a level 1.1 eV under the gas.", "values": [{"quantity": "energy of the saddle, from the layer and the gas apart", "eV": {"r²SCAN+rVV10": 0.7, "optB88-vdW": 0.82, "rev-vdW-DF2": 1.03}, "agreement": "The slab's 3 methods with dispersion agree on the sign, and span 0.33 eV, or 47% of r²SCAN+rVV10's value."}, {"quantity": "barrier, from the bound precursor to the saddle", "eV": {"r²SCAN+rVV10": 1.62, "optB88-vdW": 1.73, "rev-vdW-DF2": 1.69}, "agreement": "The slab's 3 methods with dispersion span 0.11 eV, or 7% of r²SCAN+rVV10's value."}, {"quantity": "reaction energy with all the products on the surface, from the layer and the gas apart", "eV": {"r²SCAN+rVV10": -0.75, "optB88-vdW": -0.67, "rev-vdW-DF2": -0.5}, "agreement": "The slab's 3 methods with dispersion agree on the sign, and span 0.25 eV, or 33% of r²SCAN+rVV10's value."}, {"quantity": "reaction energy with its last product in the gas, from the layer and the gas apart", "eV": {"r²SCAN+rVV10": 0.86, "optB88-vdW": 0.88, "rev-vdW-DF2": 1.12}, "agreement": "The slab's 3 methods with dispersion agree on the sign, and span 0.26 eV, or 30% of r²SCAN+rVV10's value."}], "states": [{"state": "the reaction's top", "energy_eV": 0.7, "lengths_Å": {"Mo129–O121": 3.1, "Mo129–C130": 3.0}, "height_of_its_Mo_above_the_undisturbed_layer's_highest_heavy_atom_Å": 2.1, "bonded_neighbours_Å": {"O121": "C122 1.25, Mo68 2.20", "Mo129": "C140 1.93, C138 2.03, C134 2.03, C132 2.04, C136 2.05", "C130": "O131 1.20, Mo86 2.32, Mo68 2.59"}, "bader_charges_e": {"O121": -1.25, "Mo129": 1.43, "C130": 0.68}, "work_function_eV": 4.45, "dipole_e_Å": 0.32}, {"state": "the products on the surface", "energy_eV": -0.75, "lengths_Å": {"Mo129–O121": 2.24, "Mo129–C130": 4.22}, "height_of_its_Mo_above_the_undisturbed_layer's_highest_heavy_atom_Å": 2.9, "bonded_neighbours_Å": {"O121": "C122 1.24, Mo129 2.24", "Mo129": "C140 1.96, C136 2.04, C134 2.04, C138 2.04, C132 2.05, O121 2.24", "C130": "O131 1.20, Mo68 1.99, Mo86 2.22"}, "bader_charges_e": {"O121": -1.24, "Mo129": 1.5, "C130": 0.46}, "work_function_eV": 4.82, "dipole_e_Å": 0.01}, {"state": "the surface without what leaves", "energy_eV": 0.86, "lengths_Å": {"Mo129–O121": 2.47}, "height_of_its_Mo_above_the_undisturbed_layer's_highest_heavy_atom_Å": 2.0, "bonded_neighbours_Å": {"O121": "C122 1.27, Mo129 2.47, Mo68 2.49", "Mo129": "C140 1.95, C134 2.02, C138 2.03, C132 2.03, C136 2.06, O121 2.47"}, "bader_charges_e": {"O121": -1.25, "Mo129": 1.46}, "work_function_eV": 4.14, "dipole_e_Å": 0.59}], "positions_Å": {"the reaction's top": "Mo68 4.28 11.32 12.83; Mo86 6.84 11.89 12.64; O121 3.77 10.71 14.88; C122 3.75 9.55 15.34; Mo129 4.61 12.24 17.45; C130 5.88 12.04 14.74; O131 7.07 12.03 14.85; C132 6.26 13.43 17.57; O133 7.14 14.10 17.87; C134 5.73 10.57 17.79; O135 6.29 9.62 18.10; C136 3.32 13.83 17.32; O137 2.56 14.69 17.40; C138 2.97 11.12 17.89; O139 2.07 10.54 18.32; C140 4.61 12.52 19.36; O141 4.64 12.68 20.51"}}], "rates": {"celsius": [150, 250, 350], "gas_pressure_Pa": 10, "log10_collisions_with_a_site_per_second": [4.2, 4.2, 4.1], "the_whole_molecule": {"vibrations": "estimated", "entropy_of_adsorption_J_per_mol_K_at_250_C_and_1_bar": -179, "desorption": {"log10_prefactor_per_second_at_250_C": 17.3, "arrhenius_activation_energy_eV_at_250_C": {"r²SCAN+rVV10": 0.89, "rev-vdW-DF2": 0.63, "optB88-vdW": 0.88}, "log10_rate_constant_per_second": {"r²SCAN+rVV10": [6.7, 8.7, 10.1], "rev-vdW-DF2": [9.7, 11.2, 12.1], "optB88-vdW": [6.8, 8.8, 10.2], "spread": [3.0, 2.5, 2.0]}}, "log10_share_of_sites_taken_if_it_did_not_react": {"r²SCAN+rVV10": [-2.5, -4.6, -6.0], "rev-vdW-DF2": [-5.5, -7.0, -8.0], "optB88-vdW": [-2.6, -4.7, -6.0], "spread": [3.0, 2.4, 2.0]}}, "reactions": [{"equation": "Mo(CO)₆ → Mo(CO)₅* + CO*"}, {"equation": "[CHO₂]* + Mo(CO)₆ → [CHO₂]Mo(CO)₅* + CO, where the inhibitor's group is in square brackets", "vibrations": "estimated", "over_its_transition_state_from_the_bound_molecule": {"log10_prefactor_per_second_at_250_C": 11.7, "arrhenius_activation_energy_eV_at_250_C": {"r²SCAN+rVV10": 1.61, "rev-vdW-DF2": 1.68, "optB88-vdW": 1.72}, "log10_rate_constant_per_second": {"r²SCAN+rVV10": [-7.4, -3.7, -1.3], "rev-vdW-DF2": [-8.3, -4.5, -1.9], "optB88-vdW": [-8.7, -4.8, -2.2], "spread": [1.3, 1.1, 0.9]}}, "log10_reverse_rate_constant_per_second": {"r²SCAN+rVV10": [-5.2, -2.0, 0.3], "rev-vdW-DF2": [-6.2, -2.7, -0.4], "optB88-vdW": [-5.7, -2.4, -0.1], "spread": [1.0, 0.7, 0.7]}, "desorption_of_its_by_product": {"log10_prefactor_per_second_at_250_C": 14.7, "arrhenius_activation_energy_eV_at_250_C": {"r²SCAN+rVV10": 1.51, "rev-vdW-DF2": 1.52, "optB88-vdW": 1.44}, "log10_rate_constant_per_second": {"r²SCAN+rVV10": [-3.2, 0.2, 2.5], "rev-vdW-DF2": [-3.4, 0.1, 2.5], "optB88-vdW": [-2.5, 0.8, 3.1], "spread": [0.9, 0.7, 0.6]}}, "log10_chance_that_a_colliding_molecule_reacts_before_it_leaves": {"r²SCAN+rVV10": [-14.1, -12.5, -11.3], "rev-vdW-DF2": [-18.0, -15.7, -14.0], "optB88-vdW": [-15.5, -13.6, -12.3], "spread": [3.9, 3.2, 2.7]}, "log10_rate_per_site_per_second_if_it_were_the_only_reaction": {"r²SCAN+rVV10": [-9.9, -8.3, -7.2], "rev-vdW-DF2": [-13.8, -11.5, -9.9], "optB88-vdW": [-11.3, -9.5, -8.2], "spread": [3.9, 3.2, 2.7]}}]}}, "run_times": ["annealing of the layer with the learned potential PET-MAD and D3(BJ), 2 runs (128 to 132 atoms): 281 to 394 s each on 16 vCPUs (AMD EPYC).", "search for the precursor's poses on the layer with the learned potential PET-MAD and D3(BJ), 2 runs (141 to 145 atoms): 423 to 682 s each on 16 vCPUs (AMD EPYC, Intel Xeon).", "search for the precursor's reaction in the layer with the learned potential PET-MAD and D3(BJ), 4 runs (141 to 145 atoms): 1,799 to 3,551 s each on 16 vCPUs (AMD EPYC, Intel Xeon).", "r²SCAN+rVV10 relaxation of a molecule in the DFT code, with the learned potential PET-MAD choosing the steps, 2 runs (2 to 13 atoms): 14 to 85 s each on 8 vCPUs (AMD EPYC).", "r²SCAN+rVV10 single point of a molecule in the DFT code, with a search for lower electronic states, 2 runs (2 to 13 atoms): 18 to 46 s each on 8 vCPUs (AMD EPYC).", "r²SCAN+rVV10 relaxation, with the learned potential PET-MAD choosing the steps, 16 runs (128 to 145 atoms): 66 to 1,014 s each on 16 vCPUs (AMD EPYC, Intel Xeon).", "anneals by molecular dynamics, and relaxations with a learned potential, and not DFT, 7 runs (141 to 145 atoms): 51 to 165 s each on one shared H100.", "r²SCAN+rVV10 single point, with a search for lower electronic states, 16 runs (128 to 145 atoms): 1,126 to 5,103 s each on 16 vCPUs (AMD EPYC, Intel Xeon).", "r²SCAN+rVV10 search for a saddle in the DFT code, with the learned potential PET-MAD choosing the steps, 7 runs (141 to 145 atoms): 784 to 5,046 s each on 16 vCPUs (AMD EPYC, Intel Xeon).", "rev-vdW-DF2 single point, with a search for lower electronic states, 15 runs (128 to 145 atoms): 683 to 2,846 s each on 16 vCPUs (AMD EPYC, Intel Xeon).", "optB88-vdW single point, with a search for lower electronic states, 16 runs (128 to 145 atoms): 667 to 3,848 s each on 16 vCPUs (AMD EPYC, Intel Xeon).", "rev-vdW-DF2 single point of a molecule in the DFT code, with a search for lower electronic states, 2 runs (2 to 13 atoms): 12 to 25 s each on 8 vCPUs (AMD EPYC).", "optB88-vdW single point of a molecule in the DFT code, with a search for lower electronic states, 2 runs (2 to 13 atoms): 10 to 25 s each on 8 vCPUs (AMD EPYC).", "a run of the DFT code that needed more memory (145 atoms): 695 s on 16 vCPUs (AMD EPYC).", "rev-vdW-DF2 single point, with a search for lower electronic states (145 atoms): 477 s on 32 vCPUs (Intel Xeon).", "r²SCAN+rVV10 held relaxation, with the learned potential PET-MAD choosing the steps (141 atoms): 649 s on 16 vCPUs (Intel Xeon)."]}